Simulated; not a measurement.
{"formula": "Y7C2Bi3", "space_group": "Cmmm", "property": "magnetic ground state among collinear orders", "method": {"name": "r²SCAN+rVV10", "program": "dft", "known_error": "On metals with no moment on V to Ni or in an f shell in our tests, it told rightly whether a magnet has a net moment or is an antiferromagnet in 4 of 7, gave moments to 7 of 18 that have no magnetic order, and made weak magnets' moments several times too large. Its competing phases and elements may have used any of our builds. Put on one zero, their energies agreed within 0.13 meV per atom in nine of ten, but about one magnetic run in fifty ended in another state."}, "notes": ["The moments are spins alone, and a site's is that within a sphere whose radius is about 0.4 of its atom's shortest bond.", "A label such as Y2 counts that element's sites, in the structure's order.", "The values with spin–orbit coupling rest on a further run, with no atom moved and the spins started along c. All the others leave it out.", "r²SCAN+rVV10 can give a metal moments that are too large, or that the real one lacks, and can choose the wrong order."], "caution": "Some of these results are doubtful; see the notes after them.", "structure": {"cell": {"a": 4.899, "b": 25.014, "c": 4.823}, "sites": [["Y", "2a", 0, 0, 0], ["Y", "4i", 0, 0.1983, 0], ["Y", "4i", 0, 0.402, 0], ["Y", "4j", 0, 0.097, 0.5], ["C", "4i", 0, 0.0986, 0], ["Bi", "2c", 0.5, 0, 0.5], ["Bi", "4j", 0, 0.3116, 0.5]], "relaxed_in": "r²SCAN+rVV10", "starting_structure": "a calculated one from the Alexandria database"}, "values": {"magnetic_order": "antiferromagnetic", "kind_of_order_is_decided_in_this_method": false, "net_moment_μB_per_formula_unit": 0.0, "site_moments_μB": {"Y2": [0.17, -0.17], "Y3": [0.04, -0.04]}, "with_spin_orbit": {"sizes_of_spin_moments_μB": {"Y": {"from": 0.0, "to": 0.18}}}, "without_it_on_the_same_k_points": {"sizes_of_spin_moments_μB": {"Y": {"from": 0.0, "to": 0.18}}}, "list_of_orders": [{"order": "the ground state's order (spins opposed in none of the Y2–Y2 pairs at 3.55 Å, none at 4.83 Å and all at 9.91 Å)", "energy_meV_per_magnetic_atom": -0.3}, {"order": "parallel spins", "energy_meV_per_magnetic_atom": 0}, {"order": "spins opposed in 1/4 of the Y2–Y2 pairs at 3.55 Å, all at 4.83 Å and all at 9.91 Å (0.2 μB on only half of the Y)", "energy_meV_per_magnetic_atom": 9.7}, {"order": "spins opposed in none of the Y2–Y2 pairs at 3.55 Å, all at 4.83 Å and all at 9.91 Å", "energy_meV_per_magnetic_atom": 14.7}]}, "ground_state": {"method": "r²SCAN+rVV10", "program": "dft", "energy_above_hull_meV_per_atom": 47}, "notes_on_the_results": {"notes": ["By their coarse meshes of k-points, the list's energies can be several meV off.", "The magnetic order is undecided, since the lowest states are too close to rank with confidence. One of them has a net moment of 1.5 μB per formula unit, and the values are for another. Spins are parallel out to 9.80 Å, and opposed in all of the Y2–Y2 pairs at 9.92 Å and in none at 10.28 Å. The spins form (010) layers 2.6 to 9.9 Å apart, two up and two down.", "This is the lowest state found from 14 collinear starts. The list's distances and energies, per magnetic atom, are from rougher runs with fewer k-points, on the structure relaxed from parallel spins. With the two compared states relaxed and with the full k-points, this state lies 1.8 meV per magnetic atom below parallel spins. The list leaves out further states, from +17.9 up. The atoms that count as magnetic here are 2/7 of the Y."]}}